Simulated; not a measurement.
{"formula": "CrTi3(PO4)6", "space_group": "R3", "property": "Bader charges", "method": {"name": "r²SCAN, with Bader's analysis of the density", "program": "our DFT code", "known_error": "In our tests on over 100 crystals, our DFT code's and VASP's mean charges of an element differed by 0.01 e in the median, and by about 0.3 e at most, in perchlorates, where our DFT code's match a calculation with all the electrons."}, "notes": ["Sites are numbered by element in the order of the structure's list, and are given only where an element's atoms differ by 0.05 e or more.", "A Bader charge is not an oxidation state: in a salt it's usually smaller, and in an alloy it also counts how the atoms share the space.", "Our own script averages the atoms' charges, and gives any maximum of the density on a bond between two like atoms of a non-metal or metalloid to those atoms."], "values": {"mean_charges_e": {"Cr": 2.36, "Ti": 2.49, "P": 3.91, "O": -1.39}, "charges_of_unlike_sites_e": {"O1": -1.42, "O2": -1.3, "O3": -1.42, "O4": -1.45, "O5": -1.45, "O6": -1.45, "O7": -1.41, "O8": -1.2}, "mean_basin_volumes_Å3": {"Cr": 6.0, "Ti": 6.7, "P": 2.8, "O": 15.8}}, "structure": {"cell": {"a": 8.424, "c": 21.618}, "sites": [["Cr", "3a", 0, 0, -0.0013], ["Ti", "3a", 0, 0, 0.2172], ["Ti", "3a", 0, 0, 0.4985], ["Ti", "3a", 0, 0, 0.7212], ["P", "9b", 0.0016, 0.2806, 0.1087], ["P", "9b", 0.0096, 0.7247, 0.6086], ["O", "9b", 0.0458, 0.8344, 0.2654], ["O", "9b", 0.0094, 0.183, 0.0486], ["O", "9b", -0.0039, 0.1869, 0.7684], ["O", "9b", 0.0659, 0.8527, 0.5533], ["O", "9b", 0.1465, 0.6664, 0.3346], ["O", "9b", 0.1816, 0.463, 0.8301], ["O", "9b", 0.1905, 0.4507, 0.1168], ["O", "9b", 0.1651, 0.6752, 0.6178]], "relaxed_in": "r²SCAN", "starting_structure": "a calculated one from the Materials Project"}, "ground_state": {"method": "r²SCAN", "program": "our DFT code", "energy_above_hull_meV_per_atom": 63, "magnetic_order": "none"}, "notes_on_the_results": {"notes": ["The basins leave out 5% of the cell, where the density is under 0.001 electrons per bohr³.", "The remaining notes are on the crystal's structure and ground state.", "At its size, the gap in r²SCAN is typically 20 to 40% too narrow, by our tests, and can be under half the real one."]}, "run_times": {"this_property": ["Our DFT code, r²SCAN single point with Bader charges (34 atoms, 98 k-points): 30 s on 16 vCPUs (AMD EPYC)."]}}